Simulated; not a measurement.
{"formula": "Ba4CaU3O12", "space_group": "C2/m", "property": "refractive index and optical absorption", "method": {"name": "r²SCAN+U by independent particles, moved to HSE06's gap, without excitons, local fields, phonons or spin–orbit coupling", "program": "dft", "known_error": "In our test on PbTe, whose gap spin–orbit coupling nearly closes, this method falsely made it a solar cell of 28% efficiency."}, "notes": ["Spin–orbit coupling, which is left out, splits a partly filled f shell, and may change the gap and this spectrum markedly.", "The onsets share the error of HSE06's gap. We have no test on such magnets, and in our tests on four magnetic dioxides of actinides HSE06 missed the measured gap by 0.3 eV on average.", "Coordinates of k are in the reciprocal axes of the conventional cell.", "The remaining notes are on the crystal's structure and ground state.", "The ground state's moments on uranium are the spins alone, without the orbital moments that spin–orbit coupling brings. The real moments on uranium, and their order, may be quite different, or they may vanish.", "The ground state's band edges weren't searched for again with spin–orbit coupling, so its gap with that may be too wide. The ground state's two gaps alone don't show whether spin–orbit coupling has inverted the bands.", "In our tests on UO₂, CeO₂ and CeF₃, the gap in r²SCAN+U was about 1 to 3 eV too narrow (against the measured gaps in Chen and Kaltsoyannis, J. Phys. Chem. C 126, 11426, 2022; Lukens et al., Chemical Science, 2023; and Itoh et al., Journal of Luminescence, 2009).", "With spin–orbit coupling a gap in r²SCAN+U is usually too narrow, unless the bands are inverted, so it needn't be nearer the real one than the gap without.", "r²SCAN+U can choose the wrong magnetic order, or give one to a crystal that really has none.", "With a U, an order of the f orbitals can distort a crystal far more than it really does."], "caution": "Some of these results are doubtful; see the notes after them.", "structure": {"cell": {"a": 12.483, "b": 12.387, "c": 8.739, "beta": 90}, "sites": [["Ba", "4i", 0.2456, 0, 0.2492], ["Ba", "4i", 0.2544, 0, 0.7448], ["Ba", "8j", 0.0051, 0.2499, 0.2517], ["Ca", "2a", 0, 0, 0], ["Ca", "2d", 0, 0.5, 0.5], ["U", "2b", 0, 0.5, 0], ["U", "2c", 0, 0, 0.5], ["U", "4e", 0.25, 0.25, 0], ["U", "4f", 0.25, 0.25, 0.5], ["O", "4i", 0.0393, 0, 0.7339], ["O", "4i", 0.4624, 0, 0.2287], ["O", "8j", 0.1222, 0.122, 0.4527], ["O", "8j", 0.1241, 0.3756, 0.0453], ["O", "8j", 0.1316, 0.3701, 0.4565], ["O", "8j", 0.1341, 0.1321, 0.043], ["O", "8j", 0.2082, 0.2508, 0.7605]], "relaxed_in": "r²SCAN+U (U = 1 eV on uranium)", "starting_structure": "a calculated one from the Alexandria database"}, "values": {"refractive_index_at_long_wavelengths": 2.03, "electronic_permittivity": 4.14, "refractive_index_at_589_nm": 2.11, "refractive_index_at_589_nm_by_polarisation": {"at 18° from c": 2.09, "along b": 2.1, "at 18° from a": 2.15}, "birefringence_at_long_wavelengths": 0.054, "birefringence_at_589_nm": 0.054, "abbe_number": null, "onset_of_direct_absorption_at_1_per_μm_eV": 1.81, "onset_above_band_gap_eV": 0.06, "onset_of_direct_absorption_at_10_per_μm_eV": 5.59, "direct_absorption_at_589_nm_per_μm": 0.89, "efficiency_of_an_ideal_solar_cell_0.5_μm_thick_by_direct_absorption_percent": 21.2}, "ground_state": {"method": "r²SCAN+U", "program": "dft", "energy_above_hull_meV_per_atom": 0, "magnetic_order": "ferromagnetic", "kind_of_order_is_decided_in_this_method": false}, "notes_on_the_results": {"notes": ["Spin–orbit coupling takes much of r²SCAN+U's gap, so this spectrum, which lacks it, may be far from the real one.", "Every transition is moved up by 1.10 eV, which makes the least direct gap 1.77 eV, as in HSE06. That is also its band gap, to within 0.02 eV. The calculated cell is nearly 4 copies of a smaller one, whose bands it folds together, so the least direct gap here may be an indirect gap of that smaller cell.", "The transition across r²SCAN+U's least direct gap, at the zone-boundary point k = (0, 0, 0.5) in this cell's folded zone, is weak: its Kane energy 2|p|²/m is 0.02 eV, as a mean over polarisations. That is summed over the 2 transitions within about 0.03 eV of the lowest. No transition at that point up to 3.0 eV higher has a mean Kane energy of 1 eV.", "Some polarisation reaches 1 per μm at 1.78 eV, and at 2.28 eV all of them do, a spread of 0.49 eV. The first polarisation lies at 9° from c and the last along b, 90° apart. In between, the strongest absorption falls back to 0.50 per μm, at 2.17 eV.", "Up to 9 eV, the mean ε₂, smoothed by 0.1 eV, has a peak of 1.0 at 2.5 eV.", "Light of 589 nm lies above the direct gap, so the index there is the real part of a complex one, which we haven't tested and which can change fast with the wavelength. The mean index doesn't rise from 656 nm to 486, where it is 2.11 and 1.96, so it has no Abbe number.", "Sunlight (AM1.5G) offers 20.9 mA/cm² above the band gap of 1.76 eV, of which a film 500 nm thick on a mirror, with no reflection at its front, absorbs 15.9. With only the radiative loss of a perfect absorber with that gap, a film's efficiency would be 21.2%. That is as uncertain as the absorption near the edge.", "The shift exceeds the gap that it corrects, so the strength of the absorption near the edge is uncertain. Where that absorption is strong, the index is uncertain too, even at long wavelengths. In a magnet one shift for all transitions is crude, and those within an ion's own shell, which colour many such crystals, are missing. With uranium, spin–orbit coupling could lower the edge by anything from almost nothing to about 1.2 eV, and no value from this spectrum is corrected for that. If p, d or f levels of uranium form a band edge, spin–orbit coupling mixes them, which can brighten a weak or forbidden transition, though not one that parity forbids, and can shrink the spread between polarisations. r²SCAN+U misplaces the f levels of uranium, so the transitions from or to them are unreliable.", "The remaining notes are on the crystal's structure and ground state.", "The crystal's relaxation began in space group Im-3m with 20 atoms in the primitive cell, and didn't keep that symmetry."]}, "run_times": {"this_property": ["HSE06 single point with band energies, 2 runs (40 atoms, 18 k-points, bands at 4 k-points, spin-polarised): 24 to 28 min each on 32 vCPUs (Intel Xeon).", "PBEsol+U single point, with its SCF unconverged (40 atoms, 4 k-points, spin-polarised): 6.6 min on 4 vCPUs (Intel Xeon).", "PBEsol+U single point, 2 runs (40 atoms, 4 k-points, spin-polarised): 80 s to 4.4 min each on 4 vCPUs (Intel Xeon).", "PBEsol+U search for the lowest filling of the orbitals (40 atoms, 4 k-points, spin-polarised, light settings): 8.3 min on 16 vCPUs (Intel Xeon).", "r²SCAN+U single point with independent-particle optics, 2 runs (40 atoms, 54 k-points, spin-polarised): 9.7 min (1 k-point for the optics, 175 empty bands) and 2.5 h (258 empty bands, k·p interpolation between the k-points) on 16 vCPUs (Intel Xeon).", "Together these used 73 vCPU-hours."]}}